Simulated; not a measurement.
{"formula": "Rb2U2O7", "space_group": "P2_1/c", "property": "Seebeck coefficient against doping and temperature", "of": {"carriers": "electrons"}, "method": {"name": "Boltzmann equation at a constant relaxation time, on HSE06's bands with spin–orbit coupling, as our own script fitted them to its levels and r²SCAN's", "program": "The DFT code and BoltzTraP2 26.3.1", "known_error": "In our only tests with gaps over 1 eV in r²SCAN, on three oxides and TiCoSb, whose gaps reach 2.2 eV, it fell short of all 14 measured coefficients, typically by a third."}, "notes": ["BoltzTraP2 interpolated the bands from 155 k-points that symmetry leaves distinct, and misses further points near the edges by about 2 meV.", "Each mass is that of one parabolic band with as many electrons and the same conductivity or Seebeck coefficient.", "While one sign of carrier conducts, the coefficient depends on how the relaxation time changes with energy, and not on its length. The second set of values has scattering in proportion to the density of states, which in doped crystals missed measurements by more, nearly always falling short, and sometimes had the wrong sign.", "The highest power factor is sought among the dopings of 10¹⁷ to 10²¹ per cm³ that give the coefficient the carriers' own sign, and leave the Fermi level within 0.5 eV of the gap.", "Doping only moves the Fermi level in the static crystal's bands, which is crude at 10²¹ per cm³. Phonon drag and polarons are left out, and whether the crystal can be so doped or so heated isn't calculated.", "The remaining notes are on the crystal's structure and ground state.", "A real form can lie above another if it is made at high pressure or temperature. DFT can also misrank two forms, as r²SCAN puts rutile above anatase, and hcp Co above bcc.", "Where empty 5f levels set the gap, that in r²SCAN can be far narrower than a hybrid functional's, and we haven't tested it against measurement.", "With spin–orbit coupling a gap in r²SCAN is usually too narrow, so it needn't be nearer the real one than the gap without."], "caution": "Some of these results are doubtful; see the notes after them.", "values": {"net_doping_per_cm3": [1e+18, 1e+19, 1e+20, 1e+21], "seebeck_coefficient_microvolt_per_K": {"300 K": [-608, -410, -213, -56], "600 K": [-675, -477, -279, -83], "900 K": [-705, -507, -308, -106]}, "seebeck_coefficient_with_scattering_by_density_of_states_microvolt_per_K": {"300 K": [-601, -403, -208, -66], "600 K": [-677, -479, -282, -82], "900 K": [-704, -506, -307, -98]}, "seebeck_coefficient_by_axis_microvolt_per_K": {"best conducting": {"300 K": [-610, -411, -212, -57], "600 K": [-679, -481, -284, -81], "900 K": [-707, -508, -310, -104]}, "second": {"300 K": [-606, -408, -214, -54], "600 K": [-671, -472, -274, -84], "900 K": [-703, -505, -306, -108]}, "third": {"300 K": [-632, -435, -254, -107], "600 K": [-816, -619, -424, -233], "900 K": [-873, -674, -475, -258]}}, "conductivity_over_relaxation_time_1e18_per_ohm_m_s": {"300 K": [0.018, 0.18, 1.8, 19], "600 K": [0.018, 0.18, 1.8, 18], "900 K": [0.016, 0.16, 1.6, 15]}, "conductivity_over_relaxation_time_by_axis_1e18_per_ohm_m_s": {"best conducting": {"300 K": [0.027, 0.27, 2.7, 31], "600 K": [0.027, 0.27, 2.7, 29], "900 K": [0.025, 0.25, 2.5, 23]}, "second": {"300 K": [0.027, 0.27, 2.6, 26], "600 K": [0.026, 0.26, 2.6, 26], "900 K": [0.024, 0.24, 2.4, 21]}, "third": {"300 K": [1.5e-05, 0.00015, 0.0014, 0.042], "600 K": [2.7e-05, 0.00028, 0.0029, 0.069], "900 K": [5.5e-05, 0.00055, 0.0058, 0.094]}}, "fermi_level_above_the_conduction_band_bottom_eV": {"300 K": [-0.13, -0.07, 0.0, 0.15], "600 K": [-0.3, -0.18, -0.05, 0.15], "900 K": [-0.49, -0.31, -0.12, 0.12]}, "conductivity_mass_in_electron_masses": {"300 K": [1.6, 1.6, 1.6, 1.5], "600 K": [1.6, 1.6, 1.6, 1.6], "900 K": [1.7, 1.7, 1.7, 1.9]}, "seebeck_mass_in_electron_masses": {"300 K": [2.4, 2.4, 2.3, 1.9], "600 K": [2.0, 2.0, 2.0, 1.4], "900 K": [1.7, 1.7, 1.7, 1.3]}, "highest_power_factor_over_relaxation_time_1e10_W_per_m_K2_s": {"300 K": 8.6, "600 K": 19, "900 K": 22}, "doping_at_that_power_factor_per_cm3": {"300 K": 2e+20, "600 K": 4e+20, "900 K": 4e+20}, "seebeck_coefficient_at_that_power_factor_microvolt_per_K": {"300 K": -160, "600 K": -166, "900 K": -185}, "gap_of_these_bands_eV": 3.14}, "structure": {"cell": {"a": 7.382, "b": 8.045, "c": 6.99, "beta": 108.72}, "sites": [["Rb", "4e", 0.4932, 0.1195, 0.2268], ["U", "4e", 0.0067, 0.6217, 0.7776], ["O", "2a", 0, 0, 0], ["O", "4e", 0.0153, 0.6387, 0.1092], ["O", "4e", 0.2587, 0.1371, 0.8087], ["O", "4e", 0.2729, 0.6193, 0.8665]], "relaxed_in": "r²SCAN", "starting_structure": "a measured one from the Crystallography Open Database"}, "ground_state": {"method": "r²SCAN", "program": "dft", "energy_above_hull_meV_per_atom": 12, "magnetic_order": "none"}, "notes_on_the_results": {"notes": ["The bands are r²SCAN's, corrected by a fit to HSE06's own levels at 48 k-points. Near the edges the fit misses a point that is left out of it by about 13 meV, on average.", "The bands have a gap of 3.14 eV, against a gap of 1.59 eV in r²SCAN with spin–orbit coupling. HSE06 places f bands only roughly, so these results would be unreliable if the narrow f bands of U lay near a band edge, which this calculation doesn't tell.", "Within 0.3 eV of their bottom, the conduction bands have minima at Γ (one valley). Near the conduction band's bottom the fit misses one of HSE06's own levels by 76 meV, so a valley there may be only the fit's, and the electrons' masses and coefficients may be well off.", "The values without an axis are for grains of all orientations side by side. In so low a symmetry the axes are the conductivity's principal ones, which are found anew at each doping and temperature. It can conduct under 5% as well along the third as it does at best, so the coefficient there is of little use.", "The remaining notes are on the crystal's structure and ground state.", "The crystal lies 12 meV per atom above another structure of this formula, one built by analogy with a form of Ba₂U₂O₇, in space group Imma."]}, "run_times": {"this_property": ["r²SCAN+SOC single point with band energies, 4 runs (22 atoms, 24 k-points): from 23 s (bands at 6 k-points) to 2.2 min (bands at 68 k-points) on 16 vCPUs, summing to 5.0 min.", "Gaussian-process model of a hybrid's correction to the bands, 4 runs: 1 to 4 s each on 4 vCPUs (Intel Xeon), summing to 9 s.", "HSE06+SOC single point with band energies, 3 runs (22 atoms, 8 k-points, light settings): from 21 min (bands at 12 k-points) to 35 min (bands at 18 k-points) on 32 vCPUs, summing to 80 min.", "BoltzTraP2, band interpolation and Boltzmann transport (22 atoms, 18 bands, 155 irreducible k-points): 4 s on 4 vCPUs (Intel Xeon).", "BoltzTraP2, band interpolation and search for valleys (22 atoms, 18 bands, 155 irreducible k-points): 2 s on 4 vCPUs (Intel Xeon).", "Together these used 44 vCPU-hours."]}}